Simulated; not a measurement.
{"series": "XPS shifts: single H atoms in oxygen vacancies in amorphous Ga–Zn oxides", "what_changes": "Zn's share of the cations, and the rate of cooling where the members' names differ in it", "about": "These values are gathered from the members' own records, and the series may have further members that aren't given here. A pair of members is compared in the methods that have both. The methods disagree on it if two put it in opposite orders, each by more than any stated margin, and it's otherwise too close to tell if one is within that margin. Signs are counted likewise. A percentage is null where the mean size is within the margin. Agreement between methods doesn't show that they're right.", "quantities": [{"quantity": "the mean over a film of the Ga 2p shift of a metal with a share of the trapped electrons at charge −1 (with two electrons trapped on metals), with the hole, in eV", "methods_and_checks": ["Plane-wave PAW DFT in VASP 6.6.1, with the potentials In_d, Ga_d_GW, Zn, O and H, at 450 eV, in a periodic amorphous cell of about 72 metal atoms, made self-consistent at the one k-point (¼, ¼, ¼). Each run begins with a rough one in PBEsol, which in a charged cell gives a BRMIX warning, as it starts from neutral atoms. Every run is a single point at a structure that r²SCAN relaxed in our DFT code, in a cell that a learned potential had quenched. A defect's structure is a minimum from a search about one site. It needn't be the lowest there, nor its charge the stable one. The cell has one defect for about 100 O, and a uniform background cancels any charge. Its O are matched to the perfect film's by the least movement, which also names any vacant site, and a distance from the defect is from the nearest of that site and its H. r²SCAN and LAK are meta-GGAs, and HSE06 is a screened hybrid. A shift is a core electron's binding energy, as XPS sees it, less its element's mean in the perfect cell. An initial-state shift has no hole, and is that of the depth of r²SCAN's 1s level, for the metals too. A shift with the hole comes from the cost in total energy of taking an electron from one atom's O 1s, In 3d, Ga 2p or Zn 2p shell and out of the cell, while the valence electrons relax, without spin, and the atoms and the other core electrons are held. That cost less the 1s level's depth is set against its mean over eight O, or two atoms of that metal, drawn at random from the perfect cell, and the difference is added to the initial-state shift. A defect's cell is aligned with the perfect one on the levels of the half of the atoms that lie furthest from the defect. The atoms described are any hydroxyl's O, the nearest metal to any H on metal and, where electrons are trapped, the nearby metal or pair of metals whose spheres gain most s electrons in r²SCAN. Beside an H, those must also match the metals that hold the electrons in our DFT code. If that leaves no O or no metal, the most changed one is added, which is that within 4 Å whose 1s level the defect moves most, up or down. In, Ga and Zn count as bonded to O within 2.65, 2.35 and 2.5 Å, and to H within 2.45, 2.2 and 2.25, and H to O within 1.3. An initial-state shift can have the wrong sign beside a defect: in our first 450 or so defects, r²SCAN's hole added 0.4 to 1.0 eV at a hydroxyl, and took 0.3 to 1.0 eV from a metal with trapped electrons, 0.2 ± 0.1 from a hydride's metal and 0.1 ± 0.2 from an O beside a vacancy. Beside a charged defect that was alone, with no free carriers, the shifts would be roughly 0.2 eV higher for each positive charge and lower for each negative one, which can be 100% of them, and that isn't added. The few drawn atoms leave the zero of the shifts with a hole unsure by about 0.04 eV, or 8% of a shift of 0.5 eV. In five defects' cells, a cutoff of 600 eV or four k-points moved r²SCAN's shifts by at most 0.01 eV, or 2% of their mean size. Between gases, such shifts were within about 5% of those of PySCF with all electrons, though each metal had only two or three gases. No larger cell was tried, and no second code has repeated a film. Against hydroxyls' measured O 1s shifts in eight crystalline hydroxides and oxyhydroxides, r²SCAN's were 14% (0.16 eV) off on average, mostly too small, which passes our bar of 25%. LAK's and HSE06's were 12% off. In amorphous InGaZnO₄, ZnGa₂O₄ and ZnAl₂O₄, seven separations of O 1s from a metal's line, less the same in that metal's own oxide, were 92% (0.23 eV) off in r²SCAN, which misses that bar, though the sources themselves scatter by 0.1 to 0.3 eV. The shifts of metal–metal bonds in GaSe and InSe had the right sign and were 33% too small, but are too few for a test. No shift at a vacancy or a hydride was checked. Sites with no such form, which can be most of them, give no value. Two sites that lead to one form count once, and a quantity is over those that have it in all its methods. The methods share their atoms, so they can agree on a difference that is only the sample's scatter."], "members": [{"member": "In:Ga:Zn = 0:1:0, cooled at 10 K/ps", "note": "Over 52 values, with a standard error of about 0.04. In 52, the form is of a sort that in HSE06 is almost never as stable as charge +1, except in Ga-rich films with no In. In 8, the form leaves a lasting rearrangement of the film. In 12, the form lies over another that a wider search found at its site. In 2, the form relaxes to another structure in HSE06.", "r²SCAN": -0.49, "LAK": -0.52, "HSE06": -0.53}, {"member": "In:Ga:Zn = 0:5:1, cooled at 10 K/ps", "note": "Over 52 values, with a standard error of about 0.03. In 52, the form is of a sort that in HSE06 is almost never as stable as charge +1, except in Ga-rich films with no In. In 16, the form lies over another that a wider search found at its site. In 4, the form leaves a lasting rearrangement of the film.", "r²SCAN": -0.57, "LAK": -0.6, "HSE06": -0.61}, {"member": "In:Ga:Zn = 0:2:1, cooled at 10 K/ps", "note": "Over 40 values, with a standard error of about 0.04. In 40, the form is of a sort that in HSE06 is almost never as stable as charge +1, except in Ga-rich films with no In. In 13, the form lies over another that a wider search found at its site. In 7, the form leaves a lasting rearrangement of the film. In 1, the form is shallow in r²SCAN, and may ionise in a larger cell.", "r²SCAN": -0.58, "LAK": -0.59, "HSE06": -0.63}, {"member": "In:Ga:Zn = 0:1:1, cooled at 10 K/ps", "note": "Over 28 values, with a standard error of about 0.05. In 28, the form is of a sort that in HSE06 is almost never as stable as charge +1, except in Ga-rich films with no In. In 6, the form lies over another that a wider search found at its site. In 3, the form leaves a lasting rearrangement of the film.", "r²SCAN": -0.53}, {"member": "In:Ga:Zn = 0:1:2, cooled at 30 K/ps", "note": "Over 18 values, with a standard error of about 0.08. In 7, the form lies over another that a wider search found at its site. In 18, the form is of a sort that in HSE06 is almost never as stable as charge +1, except in Ga-rich films with no In. In 4, the form is shallow in r²SCAN, and may ionise in a larger cell. In 3, the form leaves a lasting rearrangement of the film.", "HSE06": -0.6}, {"member": "In:Ga:Zn = 0:1:5, cooled at 30 K/ps", "note": "Over 14 values, with a standard error of about 0.07. In 5, the form is shallow in r²SCAN, and may ionise in a larger cell. In 6, the form lies over another that a wider search found at its site. In 14, the form is of a sort that in HSE06 is almost never as stable as charge +1, except in Ga-rich films with no In.", "r²SCAN": -0.53, "LAK": -0.53, "HSE06": -0.59}]}, {"quantity": "the mean over a film of the Ga 2p shift of the nearest metal to an H on metal at charge +1, with the hole, in eV", "methods_and_checks": ["Plane-wave PAW DFT in VASP 6.6.1, with the potentials In_d, Ga_d_GW, Zn, O and H, at 450 eV, in a periodic amorphous cell of about 72 metal atoms, made self-consistent at the one k-point (¼, ¼, ¼). Each run begins with a rough one in PBEsol, which in a charged cell gives a BRMIX warning, as it starts from neutral atoms. Every run is a single point at a structure that r²SCAN relaxed in our DFT code, in a cell that a learned potential had quenched. A defect's structure is a minimum from a search about one site. It needn't be the lowest there, nor its charge the stable one. The cell has one defect for about 100 O, and a uniform background cancels any charge. Its O are matched to the perfect film's by the least movement, which also names any vacant site, and a distance from the defect is from the nearest of that site and its H. r²SCAN and LAK are meta-GGAs, and HSE06 is a screened hybrid. A shift is a core electron's binding energy, as XPS sees it, less its element's mean in the perfect cell. An initial-state shift has no hole, and is that of the depth of r²SCAN's 1s level, for the metals too. A shift with the hole comes from the cost in total energy of taking an electron from one atom's O 1s, In 3d, Ga 2p or Zn 2p shell and out of the cell, while the valence electrons relax, without spin, and the atoms and the other core electrons are held. That cost less the 1s level's depth is set against its mean over eight O, or two atoms of that metal, drawn at random from the perfect cell, and the difference is added to the initial-state shift. A defect's cell is aligned with the perfect one on the levels of the half of the atoms that lie furthest from the defect. The atoms described are any hydroxyl's O, the nearest metal to any H on metal and, where electrons are trapped, the nearby metal or pair of metals whose spheres gain most s electrons in r²SCAN. Beside an H, those must also match the metals that hold the electrons in our DFT code. If that leaves no O or no metal, the most changed one is added, which is that within 4 Å whose 1s level the defect moves most, up or down. In, Ga and Zn count as bonded to O within 2.65, 2.35 and 2.5 Å, and to H within 2.45, 2.2 and 2.25, and H to O within 1.3. An initial-state shift can have the wrong sign beside a defect: in our first 450 or so defects, r²SCAN's hole added 0.4 to 1.0 eV at a hydroxyl, and took 0.3 to 1.0 eV from a metal with trapped electrons, 0.2 ± 0.1 from a hydride's metal and 0.1 ± 0.2 from an O beside a vacancy. Beside a charged defect that was alone, with no free carriers, the shifts would be roughly 0.2 eV higher for each positive charge and lower for each negative one, which can be 100% of them, and that isn't added. The few drawn atoms leave the zero of the shifts with a hole unsure by about 0.04 eV, or 8% of a shift of 0.5 eV. In five defects' cells, a cutoff of 600 eV or four k-points moved r²SCAN's shifts by at most 0.01 eV, or 2% of their mean size. Between gases, such shifts were within about 5% of those of PySCF with all electrons, though each metal had only two or three gases. No larger cell was tried, and no second code has repeated a film. Against hydroxyls' measured O 1s shifts in eight crystalline hydroxides and oxyhydroxides, r²SCAN's were 14% (0.16 eV) off on average, mostly too small, which passes our bar of 25%. LAK's and HSE06's were 12% off. In amorphous InGaZnO₄, ZnGa₂O₄ and ZnAl₂O₄, seven separations of O 1s from a metal's line, less the same in that metal's own oxide, were 92% (0.23 eV) off in r²SCAN, which misses that bar, though the sources themselves scatter by 0.1 to 0.3 eV. The shifts of metal–metal bonds in GaSe and InSe had the right sign and were 33% too small, but are too few for a test. No shift at a vacancy or a hydride was checked. Sites with no such form, which can be most of them, give no value. Two sites that lead to one form count once, and a quantity is over those that have it in all its methods. The methods share their atoms, so they can agree on a difference that is only the sample's scatter."], "members": [{"member": "In:Ga:Zn = 0:1:0, cooled at 10 K/ps", "note": "Over 24 values, with a standard error of about 0.05. In 2, the form leaves a lasting rearrangement of the film.", "r²SCAN": 0.16, "LAK": 0.16, "HSE06": 0.15}, {"member": "In:Ga:Zn = 0:5:1, cooled at 10 K/ps", "note": "Over 24 values, with a standard error of about 0.06. In 7, the form leaves a lasting rearrangement of the film.", "r²SCAN": 0.08, "LAK": 0.06, "HSE06": 0.07}, {"member": "In:Ga:Zn = 0:2:1, cooled at 10 K/ps", "note": "Over 23 values, with a standard error of about 0.07. In 5, the form leaves a lasting rearrangement of the film. In 1, the form lies over another that a wider search found at its site.", "r²SCAN": 0.06, "LAK": 0.07, "HSE06": 0.05}, {"member": "In:Ga:Zn = 0:1:1, cooled at 10 K/ps", "note": "Over 14 values, with a standard error of about 0.07.", "r²SCAN": 0.24, "LAK": 0.24, "HSE06": 0.25}, {"member": "In:Ga:Zn = 0:1:2, cooled at 30 K/ps", "note": "Over 16 values, with a standard error of about 0.06. In 5, the form leaves a lasting rearrangement of the film.", "r²SCAN": 0.25, "LAK": 0.26, "HSE06": 0.27}, {"member": "In:Ga:Zn = 0:1:5, cooled at 30 K/ps", "note": "Over 10 values, with a standard error of about 0.11. In 2, the form leaves a lasting rearrangement of the film.", "r²SCAN": 0.3, "LAK": 0.3, "HSE06": 0.31}], "agreement": {"margin": 0.15, "all methods": {"on_each_member's_sign": {"agree": 3, "disagree": 0, "too_close_to_tell": 3}, "on_each_pair's_order": {"agree": 6, "disagree": 0, "too_close_to_tell": 9}}, "LAK against r²SCAN": {"on_each_member's_sign": {"agree": 4, "disagree": 0, "too_close_to_tell": 2}, "on_each_pair's_order": {"agree": 6, "disagree": 0, "too_close_to_tell": 9}, "mean_difference": 0.0, "mean_absolute_difference_as_percent_of_the_mean_size": 3.7, "mean_absolute_difference_in_changes_between_members_as_percent_of_their_mean_size": null}, "HSE06 against r²SCAN": {"on_each_member's_sign": {"agree": 3, "disagree": 0, "too_close_to_tell": 3}, "on_each_pair's_order": {"agree": 6, "disagree": 0, "too_close_to_tell": 9}, "mean_difference": 0.00167, "mean_absolute_difference_as_percent_of_the_mean_size": 6.4, "mean_absolute_difference_in_changes_between_members_as_percent_of_their_mean_size": null}}}, {"quantity": "the mean over a film of the Ga 2p shift of the nearest metal to an H on metal at charge −1 (with two electrons trapped on metals), with the hole, in eV", "methods_and_checks": ["Plane-wave PAW DFT in VASP 6.6.1, with the potentials In_d, Ga_d_GW, Zn, O and H, at 450 eV, in a periodic amorphous cell of about 72 metal atoms, made self-consistent at the one k-point (¼, ¼, ¼). Each run begins with a rough one in PBEsol, which in a charged cell gives a BRMIX warning, as it starts from neutral atoms. Every run is a single point at a structure that r²SCAN relaxed in our DFT code, in a cell that a learned potential had quenched. A defect's structure is a minimum from a search about one site. It needn't be the lowest there, nor its charge the stable one. The cell has one defect for about 100 O, and a uniform background cancels any charge. Its O are matched to the perfect film's by the least movement, which also names any vacant site, and a distance from the defect is from the nearest of that site and its H. r²SCAN and LAK are meta-GGAs, and HSE06 is a screened hybrid. A shift is a core electron's binding energy, as XPS sees it, less its element's mean in the perfect cell. An initial-state shift has no hole, and is that of the depth of r²SCAN's 1s level, for the metals too. A shift with the hole comes from the cost in total energy of taking an electron from one atom's O 1s, In 3d, Ga 2p or Zn 2p shell and out of the cell, while the valence electrons relax, without spin, and the atoms and the other core electrons are held. That cost less the 1s level's depth is set against its mean over eight O, or two atoms of that metal, drawn at random from the perfect cell, and the difference is added to the initial-state shift. A defect's cell is aligned with the perfect one on the levels of the half of the atoms that lie furthest from the defect. The atoms described are any hydroxyl's O, the nearest metal to any H on metal and, where electrons are trapped, the nearby metal or pair of metals whose spheres gain most s electrons in r²SCAN. Beside an H, those must also match the metals that hold the electrons in our DFT code. If that leaves no O or no metal, the most changed one is added, which is that within 4 Å whose 1s level the defect moves most, up or down. In, Ga and Zn count as bonded to O within 2.65, 2.35 and 2.5 Å, and to H within 2.45, 2.2 and 2.25, and H to O within 1.3. An initial-state shift can have the wrong sign beside a defect: in our first 450 or so defects, r²SCAN's hole added 0.4 to 1.0 eV at a hydroxyl, and took 0.3 to 1.0 eV from a metal with trapped electrons, 0.2 ± 0.1 from a hydride's metal and 0.1 ± 0.2 from an O beside a vacancy. Beside a charged defect that was alone, with no free carriers, the shifts would be roughly 0.2 eV higher for each positive charge and lower for each negative one, which can be 100% of them, and that isn't added. The few drawn atoms leave the zero of the shifts with a hole unsure by about 0.04 eV, or 8% of a shift of 0.5 eV. In five defects' cells, a cutoff of 600 eV or four k-points moved r²SCAN's shifts by at most 0.01 eV, or 2% of their mean size. Between gases, such shifts were within about 5% of those of PySCF with all electrons, though each metal had only two or three gases. No larger cell was tried, and no second code has repeated a film. Against hydroxyls' measured O 1s shifts in eight crystalline hydroxides and oxyhydroxides, r²SCAN's were 14% (0.16 eV) off on average, mostly too small, which passes our bar of 25%. LAK's and HSE06's were 12% off. In amorphous InGaZnO₄, ZnGa₂O₄ and ZnAl₂O₄, seven separations of O 1s from a metal's line, less the same in that metal's own oxide, were 92% (0.23 eV) off in r²SCAN, which misses that bar, though the sources themselves scatter by 0.1 to 0.3 eV. The shifts of metal–metal bonds in GaSe and InSe had the right sign and were 33% too small, but are too few for a test. No shift at a vacancy or a hydride was checked. Sites with no such form, which can be most of them, give no value. Two sites that lead to one form count once, and a quantity is over those that have it in all its methods. The methods share their atoms, so they can agree on a difference that is only the sample's scatter."], "members": [{"member": "In:Ga:Zn = 0:1:0, cooled at 10 K/ps", "note": "Over 24 values, with a standard error of about 0.06. In 24, the form is of a sort that in HSE06 is almost never as stable as charge +1, except in Ga-rich films with no In. In 3, the form leaves a lasting rearrangement of the film. In 6, the form lies over another that a wider search found at its site. In 1, the form relaxes to another structure in HSE06.", "r²SCAN": -0.27, "LAK": -0.27, "HSE06": -0.3}, {"member": "In:Ga:Zn = 0:5:1, cooled at 10 K/ps", "note": "Over 21 values, with a standard error of about 0.06. In 21, the form is of a sort that in HSE06 is almost never as stable as charge +1, except in Ga-rich films with no In. In 6, the form lies over another that a wider search found at its site. In 2, the form leaves a lasting rearrangement of the film.", "r²SCAN": -0.31, "LAK": -0.32, "HSE06": -0.33}, {"member": "In:Ga:Zn = 0:2:1, cooled at 10 K/ps", "note": "Over 20 values, with a standard error of about 0.08. In 20, the form is of a sort that in HSE06 is almost never as stable as charge +1, except in Ga-rich films with no In. In 5, the form lies over another that a wider search found at its site. In 1, the form is shallow in r²SCAN, and may ionise in a larger cell. In 3, the form leaves a lasting rearrangement of the film.", "r²SCAN": -0.21, "LAK": -0.19, "HSE06": -0.23}, {"member": "In:Ga:Zn = 0:1:1, cooled at 10 K/ps", "note": "Over 12 values, with a standard error of about 0.09. In 4, the form lies over another that a wider search found at its site. In 12, the form is of a sort that in HSE06 is almost never as stable as charge +1, except in Ga-rich films with no In. In 2, the form is shallow in r²SCAN, and may ionise in a larger cell. In 2, the form leaves a lasting rearrangement of the film.", "HSE06": -0.13}, {"member": "In:Ga:Zn = 0:1:2, cooled at 30 K/ps", "note": "Over 10 values, with a standard error of about 0.12. In 5, the form lies over another that a wider search found at its site. In 10, the form is of a sort that in HSE06 is almost never as stable as charge +1, except in Ga-rich films with no In. In 1, the form leaves a lasting rearrangement of the film. In 2, the form is shallow in r²SCAN, and may ionise in a larger cell.", "r²SCAN": -0.09, "LAK": -0.09}, {"member": "In:Ga:Zn = 0:1:5, cooled at 30 K/ps", "note": "Over 4 values, with a standard error of about 0.18. In 2, the form lies over another that a wider search found at its site. In 4, the form is of a sort that in HSE06 is almost never as stable as charge +1, except in Ga-rich films with no In. In 2, the form is shallow in r²SCAN, and may ionise in a larger cell.", "r²SCAN": -0.06, "LAK": -0.06, "HSE06": -0.07}]}, {"quantity": "the mean over a film of the O 1s shift of the most changed O within 4 Å at charge +1, with the hole, in eV", "methods_and_checks": ["Plane-wave PAW DFT in VASP 6.6.1, with the potentials In_d, Ga_d_GW, Zn, O and H, at 450 eV, in a periodic amorphous cell of about 72 metal atoms, made self-consistent at the one k-point (¼, ¼, ¼). Each run begins with a rough one in PBEsol, which in a charged cell gives a BRMIX warning, as it starts from neutral atoms. Every run is a single point at a structure that r²SCAN relaxed in our DFT code, in a cell that a learned potential had quenched. A defect's structure is a minimum from a search about one site. It needn't be the lowest there, nor its charge the stable one. The cell has one defect for about 100 O, and a uniform background cancels any charge. Its O are matched to the perfect film's by the least movement, which also names any vacant site, and a distance from the defect is from the nearest of that site and its H. r²SCAN and LAK are meta-GGAs, and HSE06 is a screened hybrid. A shift is a core electron's binding energy, as XPS sees it, less its element's mean in the perfect cell. An initial-state shift has no hole, and is that of the depth of r²SCAN's 1s level, for the metals too. A shift with the hole comes from the cost in total energy of taking an electron from one atom's O 1s, In 3d, Ga 2p or Zn 2p shell and out of the cell, while the valence electrons relax, without spin, and the atoms and the other core electrons are held. That cost less the 1s level's depth is set against its mean over eight O, or two atoms of that metal, drawn at random from the perfect cell, and the difference is added to the initial-state shift. A defect's cell is aligned with the perfect one on the levels of the half of the atoms that lie furthest from the defect. The atoms described are any hydroxyl's O, the nearest metal to any H on metal and, where electrons are trapped, the nearby metal or pair of metals whose spheres gain most s electrons in r²SCAN. Beside an H, those must also match the metals that hold the electrons in our DFT code. If that leaves no O or no metal, the most changed one is added, which is that within 4 Å whose 1s level the defect moves most, up or down. In, Ga and Zn count as bonded to O within 2.65, 2.35 and 2.5 Å, and to H within 2.45, 2.2 and 2.25, and H to O within 1.3. An initial-state shift can have the wrong sign beside a defect: in our first 450 or so defects, r²SCAN's hole added 0.4 to 1.0 eV at a hydroxyl, and took 0.3 to 1.0 eV from a metal with trapped electrons, 0.2 ± 0.1 from a hydride's metal and 0.1 ± 0.2 from an O beside a vacancy. Beside a charged defect that was alone, with no free carriers, the shifts would be roughly 0.2 eV higher for each positive charge and lower for each negative one, which can be 100% of them, and that isn't added. The few drawn atoms leave the zero of the shifts with a hole unsure by about 0.04 eV, or 8% of a shift of 0.5 eV. In five defects' cells, a cutoff of 600 eV or four k-points moved r²SCAN's shifts by at most 0.01 eV, or 2% of their mean size. Between gases, such shifts were within about 5% of those of PySCF with all electrons, though each metal had only two or three gases. No larger cell was tried, and no second code has repeated a film. Against hydroxyls' measured O 1s shifts in eight crystalline hydroxides and oxyhydroxides, r²SCAN's were 14% (0.16 eV) off on average, mostly too small, which passes our bar of 25%. LAK's and HSE06's were 12% off. In amorphous InGaZnO₄, ZnGa₂O₄ and ZnAl₂O₄, seven separations of O 1s from a metal's line, less the same in that metal's own oxide, were 92% (0.23 eV) off in r²SCAN, which misses that bar, though the sources themselves scatter by 0.1 to 0.3 eV. The shifts of metal–metal bonds in GaSe and InSe had the right sign and were 33% too small, but are too few for a test. No shift at a vacancy or a hydride was checked. Sites with no such form, which can be most of them, give no value. Two sites that lead to one form count once, and a quantity is over those that have it in all its methods. The methods share their atoms, so they can agree on a difference that is only the sample's scatter."], "members": [{"member": "In:Ga:Zn = 0:1:0, cooled at 10 K/ps", "note": "Over 24 values, with a standard error of about 0.09. In 2, the form leaves a lasting rearrangement of the film.", "r²SCAN": 0.39, "LAK": 0.4, "HSE06": 0.41}, {"member": "In:Ga:Zn = 0:5:1, cooled at 10 K/ps", "note": "Over 24 values, with a standard error of about 0.12. In 7, the form leaves a lasting rearrangement of the film.", "r²SCAN": 0.07, "LAK": 0.07, "HSE06": 0.07}, {"member": "In:Ga:Zn = 0:2:1, cooled at 10 K/ps", "note": "Over 25 values, with a standard error of about 0.11. In 5, the form leaves a lasting rearrangement of the film. In 1, the form lies over another that a wider search found at its site.", "r²SCAN": 0.23, "LAK": 0.23, "HSE06": 0.23}, {"member": "In:Ga:Zn = 0:1:1, cooled at 10 K/ps", "note": "Over 24 values, with a standard error of about 0.07. In 3, the form leaves a lasting rearrangement of the film.", "r²SCAN": 0.29, "LAK": 0.3, "HSE06": 0.31}, {"member": "In:Ga:Zn = 0:1:2, cooled at 30 K/ps", "note": "Over 21 values, with a standard error of about 0.08. In 7, the form leaves a lasting rearrangement of the film. In 1, the form lies over another that a wider search found at its site.", "r²SCAN": 0.21, "LAK": 0.2, "HSE06": 0.21}, {"member": "In:Ga:Zn = 0:1:5, cooled at 30 K/ps", "note": "Over 22 values, with a standard error of about 0.11. In 2, the form lies over another that a wider search found at its site. In 3, the form leaves a lasting rearrangement of the film.", "r²SCAN": 0.14, "LAK": 0.16, "HSE06": 0.15}], "agreement": {"margin": 0.17, "all methods": {"on_each_member's_sign": {"agree": 4, "disagree": 0, "too_close_to_tell": 2}, "on_each_pair's_order": {"agree": 4, "disagree": 0, "too_close_to_tell": 11}}, "LAK against r²SCAN": {"on_each_member's_sign": {"agree": 4, "disagree": 0, "too_close_to_tell": 2}, "on_each_pair's_order": {"agree": 4, "disagree": 0, "too_close_to_tell": 11}, "mean_difference": 0.005, "mean_absolute_difference_as_percent_of_the_mean_size": 3.8, "mean_absolute_difference_in_changes_between_members_as_percent_of_their_mean_size": null}, "HSE06 against r²SCAN": {"on_each_member's_sign": {"agree": 4, "disagree": 0, "too_close_to_tell": 2}, "on_each_pair's_order": {"agree": 4, "disagree": 0, "too_close_to_tell": 11}, "mean_difference": 0.00833, "mean_absolute_difference_as_percent_of_the_mean_size": 3.8, "mean_absolute_difference_in_changes_between_members_as_percent_of_their_mean_size": null}}}, {"quantity": "the mean over a film of the O 1s shift of the most changed O within 4 Å at charge −1 (with two electrons trapped on metals), with the hole, in eV", "methods_and_checks": ["Plane-wave PAW DFT in VASP 6.6.1, with the potentials In_d, Ga_d_GW, Zn, O and H, at 450 eV, in a periodic amorphous cell of about 72 metal atoms, made self-consistent at the one k-point (¼, ¼, ¼). Each run begins with a rough one in PBEsol, which in a charged cell gives a BRMIX warning, as it starts from neutral atoms. Every run is a single point at a structure that r²SCAN relaxed in our DFT code, in a cell that a learned potential had quenched. A defect's structure is a minimum from a search about one site. It needn't be the lowest there, nor its charge the stable one. The cell has one defect for about 100 O, and a uniform background cancels any charge. Its O are matched to the perfect film's by the least movement, which also names any vacant site, and a distance from the defect is from the nearest of that site and its H. r²SCAN and LAK are meta-GGAs, and HSE06 is a screened hybrid. A shift is a core electron's binding energy, as XPS sees it, less its element's mean in the perfect cell. An initial-state shift has no hole, and is that of the depth of r²SCAN's 1s level, for the metals too. A shift with the hole comes from the cost in total energy of taking an electron from one atom's O 1s, In 3d, Ga 2p or Zn 2p shell and out of the cell, while the valence electrons relax, without spin, and the atoms and the other core electrons are held. That cost less the 1s level's depth is set against its mean over eight O, or two atoms of that metal, drawn at random from the perfect cell, and the difference is added to the initial-state shift. A defect's cell is aligned with the perfect one on the levels of the half of the atoms that lie furthest from the defect. The atoms described are any hydroxyl's O, the nearest metal to any H on metal and, where electrons are trapped, the nearby metal or pair of metals whose spheres gain most s electrons in r²SCAN. Beside an H, those must also match the metals that hold the electrons in our DFT code. If that leaves no O or no metal, the most changed one is added, which is that within 4 Å whose 1s level the defect moves most, up or down. In, Ga and Zn count as bonded to O within 2.65, 2.35 and 2.5 Å, and to H within 2.45, 2.2 and 2.25, and H to O within 1.3. An initial-state shift can have the wrong sign beside a defect: in our first 450 or so defects, r²SCAN's hole added 0.4 to 1.0 eV at a hydroxyl, and took 0.3 to 1.0 eV from a metal with trapped electrons, 0.2 ± 0.1 from a hydride's metal and 0.1 ± 0.2 from an O beside a vacancy. Beside a charged defect that was alone, with no free carriers, the shifts would be roughly 0.2 eV higher for each positive charge and lower for each negative one, which can be 100% of them, and that isn't added. The few drawn atoms leave the zero of the shifts with a hole unsure by about 0.04 eV, or 8% of a shift of 0.5 eV. In five defects' cells, a cutoff of 600 eV or four k-points moved r²SCAN's shifts by at most 0.01 eV, or 2% of their mean size. Between gases, such shifts were within about 5% of those of PySCF with all electrons, though each metal had only two or three gases. No larger cell was tried, and no second code has repeated a film. Against hydroxyls' measured O 1s shifts in eight crystalline hydroxides and oxyhydroxides, r²SCAN's were 14% (0.16 eV) off on average, mostly too small, which passes our bar of 25%. LAK's and HSE06's were 12% off. In amorphous InGaZnO₄, ZnGa₂O₄ and ZnAl₂O₄, seven separations of O 1s from a metal's line, less the same in that metal's own oxide, were 92% (0.23 eV) off in r²SCAN, which misses that bar, though the sources themselves scatter by 0.1 to 0.3 eV. The shifts of metal–metal bonds in GaSe and InSe had the right sign and were 33% too small, but are too few for a test. No shift at a vacancy or a hydride was checked. Sites with no such form, which can be most of them, give no value. Two sites that lead to one form count once, and a quantity is over those that have it in all its methods. The methods share their atoms, so they can agree on a difference that is only the sample's scatter."], "members": [{"member": "In:Ga:Zn = 0:1:0, cooled at 10 K/ps", "note": "Over 27 values, with a standard error of about 0.10. In 27, the form is of a sort that in HSE06 is almost never as stable as charge +1, except in Ga-rich films with no In. In 4, the form leaves a lasting rearrangement of the film. In 7, the form lies over another that a wider search found at its site. In 1, the form relaxes to another structure in HSE06.", "r²SCAN": -0.34, "LAK": -0.35, "HSE06": -0.35}, {"member": "In:Ga:Zn = 0:5:1, cooled at 10 K/ps", "note": "Over 27 values, with a standard error of about 0.09. In 27, the form is of a sort that in HSE06 is almost never as stable as charge +1, except in Ga-rich films with no In. In 9, the form lies over another that a wider search found at its site. In 2, the form leaves a lasting rearrangement of the film.", "r²SCAN": -0.46, "LAK": -0.47, "HSE06": -0.48}, {"member": "In:Ga:Zn = 0:2:1, cooled at 10 K/ps", "note": "Over 26 values, with a standard error of about 0.08. In 26, the form is of a sort that in HSE06 is almost never as stable as charge +1, except in Ga-rich films with no In. In 9, the form lies over another that a wider search found at its site. In 5, the form leaves a lasting rearrangement of the film. In 1, the form is shallow in r²SCAN, and may ionise in a larger cell.", "r²SCAN": -0.45, "LAK": -0.46, "HSE06": -0.47}, {"member": "In:Ga:Zn = 0:1:1, cooled at 10 K/ps", "note": "Over 27 values, with a standard error of about 0.08. In 27, the form is of a sort that in HSE06 is almost never as stable as charge +1, except in Ga-rich films with no In. In 8, the form lies over another that a wider search found at its site. In 3, the form is shallow in r²SCAN, and may ionise in a larger cell. In 3, the form leaves a lasting rearrangement of the film. In 1, the form relaxes to another structure in HSE06.", "r²SCAN": -0.36, "LAK": -0.38, "HSE06": -0.38}, {"member": "In:Ga:Zn = 0:1:2, cooled at 30 K/ps", "note": "Over 23 values, with a standard error of about 0.07. In 12, the form lies over another that a wider search found at its site. In 23, the form is of a sort that in HSE06 is almost never as stable as charge +1, except in Ga-rich films with no In. In 6, the form is shallow in r²SCAN, and may ionise in a larger cell. In 3, the form leaves a lasting rearrangement of the film.", "r²SCAN": -0.34, "LAK": -0.36, "HSE06": -0.37}, {"member": "In:Ga:Zn = 0:1:5, cooled at 30 K/ps", "note": "Over 25 values, with a standard error of about 0.10. In 12, the form is shallow in r²SCAN, and may ionise in a larger cell. In 12, the form lies over another that a wider search found at its site. In 25, the form is of a sort that in HSE06 is almost never as stable as charge +1, except in Ga-rich films with no In. In 1, the form relaxes to another structure in HSE06.", "r²SCAN": -0.31, "LAK": -0.32, "HSE06": -0.34}], "agreement": {"margin": 0.14, "all methods": {"on_each_member's_sign": {"agree": 6, "disagree": 0}, "on_each_pair's_order": {"agree": 0, "disagree": 0, "too_close_to_tell": 15}}, "LAK against r²SCAN": {"on_each_member's_sign": {"agree": 6, "disagree": 0}, "on_each_pair's_order": {"agree": 1, "disagree": 0, "too_close_to_tell": 14}, "mean_difference": -0.0133, "mean_absolute_difference_as_percent_of_the_mean_size": 3.5, "mean_absolute_difference_in_changes_between_members_as_percent_of_their_mean_size": null}, "HSE06 against r²SCAN": {"on_each_member's_sign": {"agree": 6, "disagree": 0}, "on_each_pair's_order": {"agree": 0, "disagree": 0, "too_close_to_tell": 15}, "mean_difference": -0.0217, "mean_absolute_difference_as_percent_of_the_mean_size": 5.8, "mean_absolute_difference_in_changes_between_members_as_percent_of_their_mean_size": null}}}, {"quantity": "the mean over a film of the change from the perfect film in the mean initial-state shift of the O within 4 Å of the defect at charge +1, in eV", "methods_and_checks": ["Plane-wave PAW DFT in VASP 6.6.1, with the potentials In_d, Ga_d_GW, Zn, O and H, at 450 eV, in a periodic amorphous cell of about 72 metal atoms, made self-consistent at the one k-point (¼, ¼, ¼). Each run begins with a rough one in PBEsol, which in a charged cell gives a BRMIX warning, as it starts from neutral atoms. Every run is a single point at a structure that r²SCAN relaxed in our DFT code, in a cell that a learned potential had quenched. A defect's structure is a minimum from a search about one site. It needn't be the lowest there, nor its charge the stable one. The cell has one defect for about 100 O, and a uniform background cancels any charge. Its O are matched to the perfect film's by the least movement, which also names any vacant site, and a distance from the defect is from the nearest of that site and its H. r²SCAN and LAK are meta-GGAs, and HSE06 is a screened hybrid. A shift is a core electron's binding energy, as XPS sees it, less its element's mean in the perfect cell. An initial-state shift has no hole, and is that of the depth of r²SCAN's 1s level, for the metals too. A shift with the hole comes from the cost in total energy of taking an electron from one atom's O 1s, In 3d, Ga 2p or Zn 2p shell and out of the cell, while the valence electrons relax, without spin, and the atoms and the other core electrons are held. That cost less the 1s level's depth is set against its mean over eight O, or two atoms of that metal, drawn at random from the perfect cell, and the difference is added to the initial-state shift. A defect's cell is aligned with the perfect one on the levels of the half of the atoms that lie furthest from the defect. The atoms described are any hydroxyl's O, the nearest metal to any H on metal and, where electrons are trapped, the nearby metal or pair of metals whose spheres gain most s electrons in r²SCAN. Beside an H, those must also match the metals that hold the electrons in our DFT code. If that leaves no O or no metal, the most changed one is added, which is that within 4 Å whose 1s level the defect moves most, up or down. In, Ga and Zn count as bonded to O within 2.65, 2.35 and 2.5 Å, and to H within 2.45, 2.2 and 2.25, and H to O within 1.3. An initial-state shift can have the wrong sign beside a defect: in our first 450 or so defects, r²SCAN's hole added 0.4 to 1.0 eV at a hydroxyl, and took 0.3 to 1.0 eV from a metal with trapped electrons, 0.2 ± 0.1 from a hydride's metal and 0.1 ± 0.2 from an O beside a vacancy. Beside a charged defect that was alone, with no free carriers, the shifts would be roughly 0.2 eV higher for each positive charge and lower for each negative one, which can be 100% of them, and that isn't added. The few drawn atoms leave the zero of the shifts with a hole unsure by about 0.04 eV, or 8% of a shift of 0.5 eV. In five defects' cells, a cutoff of 600 eV or four k-points moved r²SCAN's shifts by at most 0.01 eV, or 2% of their mean size. Between gases, such shifts were within about 5% of those of PySCF with all electrons, though each metal had only two or three gases. No larger cell was tried, and no second code has repeated a film. Against hydroxyls' measured O 1s shifts in eight crystalline hydroxides and oxyhydroxides, r²SCAN's were 14% (0.16 eV) off on average, mostly too small, which passes our bar of 25%. LAK's and HSE06's were 12% off. In amorphous InGaZnO₄, ZnGa₂O₄ and ZnAl₂O₄, seven separations of O 1s from a metal's line, less the same in that metal's own oxide, were 92% (0.23 eV) off in r²SCAN, which misses that bar, though the sources themselves scatter by 0.1 to 0.3 eV. The shifts of metal–metal bonds in GaSe and InSe had the right sign and were 33% too small, but are too few for a test. No shift at a vacancy or a hydride was checked. Sites with no such form, which can be most of them, give no value. Two sites that lead to one form count once, and a quantity is over those that have it in all its methods. The methods share their atoms, so they can agree on a difference that is only the sample's scatter."], "members": [{"member": "In:Ga:Zn = 0:1:0, cooled at 10 K/ps", "note": "Over 24 values, with a standard error of about 0.02. In 2, the form leaves a lasting rearrangement of the film.", "r²SCAN": 0.15}, {"member": "In:Ga:Zn = 0:5:1, cooled at 10 K/ps", "note": "Over 24 values, with a standard error of about 0.02. In 7, the form leaves a lasting rearrangement of the film."}, {"member": "In:Ga:Zn = 0:2:1, cooled at 10 K/ps", "note": "Over 25 values, with a standard error of about 0.03. In 5, the form leaves a lasting rearrangement of the film. In 1, the form lies over another that a wider search found at its site.", "r²SCAN": 0.08}, {"member": "In:Ga:Zn = 0:1:1, cooled at 10 K/ps", "note": "Over 24 values, with a standard error of about 0.02. In 3, the form leaves a lasting rearrangement of the film."}, {"member": "In:Ga:Zn = 0:1:2, cooled at 30 K/ps", "note": "Over 21 values, with a standard error of about 0.03. In 7, the form leaves a lasting rearrangement of the film. In 1, the form lies over another that a wider search found at its site.", "r²SCAN": 0.08}, {"member": "In:Ga:Zn = 0:1:5, cooled at 30 K/ps", "note": "Over 22 values, with a standard error of about 0.03. In 2, the form lies over another that a wider search found at its site. In 3, the form leaves a lasting rearrangement of the film.", "r²SCAN": 0.1}]}, {"quantity": "the mean over a film of the change from the perfect film in the mean initial-state shift of the O within 4 Å of the defect at charge −1 (with two electrons trapped on metals), in eV", "methods_and_checks": ["Plane-wave PAW DFT in VASP 6.6.1, with the potentials In_d, Ga_d_GW, Zn, O and H, at 450 eV, in a periodic amorphous cell of about 72 metal atoms, made self-consistent at the one k-point (¼, ¼, ¼). Each run begins with a rough one in PBEsol, which in a charged cell gives a BRMIX warning, as it starts from neutral atoms. Every run is a single point at a structure that r²SCAN relaxed in our DFT code, in a cell that a learned potential had quenched. A defect's structure is a minimum from a search about one site. It needn't be the lowest there, nor its charge the stable one. The cell has one defect for about 100 O, and a uniform background cancels any charge. Its O are matched to the perfect film's by the least movement, which also names any vacant site, and a distance from the defect is from the nearest of that site and its H. r²SCAN and LAK are meta-GGAs, and HSE06 is a screened hybrid. A shift is a core electron's binding energy, as XPS sees it, less its element's mean in the perfect cell. An initial-state shift has no hole, and is that of the depth of r²SCAN's 1s level, for the metals too. A shift with the hole comes from the cost in total energy of taking an electron from one atom's O 1s, In 3d, Ga 2p or Zn 2p shell and out of the cell, while the valence electrons relax, without spin, and the atoms and the other core electrons are held. That cost less the 1s level's depth is set against its mean over eight O, or two atoms of that metal, drawn at random from the perfect cell, and the difference is added to the initial-state shift. A defect's cell is aligned with the perfect one on the levels of the half of the atoms that lie furthest from the defect. The atoms described are any hydroxyl's O, the nearest metal to any H on metal and, where electrons are trapped, the nearby metal or pair of metals whose spheres gain most s electrons in r²SCAN. Beside an H, those must also match the metals that hold the electrons in our DFT code. If that leaves no O or no metal, the most changed one is added, which is that within 4 Å whose 1s level the defect moves most, up or down. In, Ga and Zn count as bonded to O within 2.65, 2.35 and 2.5 Å, and to H within 2.45, 2.2 and 2.25, and H to O within 1.3. An initial-state shift can have the wrong sign beside a defect: in our first 450 or so defects, r²SCAN's hole added 0.4 to 1.0 eV at a hydroxyl, and took 0.3 to 1.0 eV from a metal with trapped electrons, 0.2 ± 0.1 from a hydride's metal and 0.1 ± 0.2 from an O beside a vacancy. Beside a charged defect that was alone, with no free carriers, the shifts would be roughly 0.2 eV higher for each positive charge and lower for each negative one, which can be 100% of them, and that isn't added. The few drawn atoms leave the zero of the shifts with a hole unsure by about 0.04 eV, or 8% of a shift of 0.5 eV. In five defects' cells, a cutoff of 600 eV or four k-points moved r²SCAN's shifts by at most 0.01 eV, or 2% of their mean size. Between gases, such shifts were within about 5% of those of PySCF with all electrons, though each metal had only two or three gases. No larger cell was tried, and no second code has repeated a film. Against hydroxyls' measured O 1s shifts in eight crystalline hydroxides and oxyhydroxides, r²SCAN's were 14% (0.16 eV) off on average, mostly too small, which passes our bar of 25%. LAK's and HSE06's were 12% off. In amorphous InGaZnO₄, ZnGa₂O₄ and ZnAl₂O₄, seven separations of O 1s from a metal's line, less the same in that metal's own oxide, were 92% (0.23 eV) off in r²SCAN, which misses that bar, though the sources themselves scatter by 0.1 to 0.3 eV. The shifts of metal–metal bonds in GaSe and InSe had the right sign and were 33% too small, but are too few for a test. No shift at a vacancy or a hydride was checked. Sites with no such form, which can be most of them, give no value. Two sites that lead to one form count once, and a quantity is over those that have it in all its methods. The methods share their atoms, so they can agree on a difference that is only the sample's scatter."], "members": [{"member": "In:Ga:Zn = 0:1:0, cooled at 10 K/ps", "note": "Over 27 values, with a standard error of about 0.02. In 27, the form is of a sort that in HSE06 is almost never as stable as charge +1, except in Ga-rich films with no In. In 4, the form leaves a lasting rearrangement of the film. In 7, the form lies over another that a wider search found at its site. In 1, the form relaxes to another structure in HSE06.", "r²SCAN": -0.1}, {"member": "In:Ga:Zn = 0:5:1, cooled at 10 K/ps", "note": "Over 27 values, with a standard error of about 0.01. In 27, the form is of a sort that in HSE06 is almost never as stable as charge +1, except in Ga-rich films with no In. In 9, the form lies over another that a wider search found at its site. In 2, the form leaves a lasting rearrangement of the film.", "r²SCAN": -0.14}, {"member": "In:Ga:Zn = 0:2:1, cooled at 10 K/ps", "note": "Over 26 values, with a standard error of about 0.02. In 26, the form is of a sort that in HSE06 is almost never as stable as charge +1, except in Ga-rich films with no In. In 9, the form lies over another that a wider search found at its site. In 5, the form leaves a lasting rearrangement of the film. In 1, the form is shallow in r²SCAN, and may ionise in a larger cell.", "r²SCAN": -0.1}, {"member": "In:Ga:Zn = 0:1:1, cooled at 10 K/ps", "note": "Over 27 values, with a standard error of about 0.02. In 27, the form is of a sort that in HSE06 is almost never as stable as charge +1, except in Ga-rich films with no In. In 8, the form lies over another that a wider search found at its site. In 3, the form is shallow in r²SCAN, and may ionise in a larger cell. In 3, the form leaves a lasting rearrangement of the film. In 1, the form relaxes to another structure in HSE06."}, {"member": "In:Ga:Zn = 0:1:2, cooled at 30 K/ps", "note": "Over 23 values, with a standard error of about 0.02. In 12, the form lies over another that a wider search found at its site. In 23, the form is of a sort that in HSE06 is almost never as stable as charge +1, except in Ga-rich films with no In. In 6, the form is shallow in r²SCAN, and may ionise in a larger cell. In 3, the form leaves a lasting rearrangement of the film."}, {"member": "In:Ga:Zn = 0:1:5, cooled at 30 K/ps", "note": "Over 25 values, with a standard error of about 0.02. In 12, the form is shallow in r²SCAN, and may ionise in a larger cell. In 12, the form lies over another that a wider search found at its site. In 25, the form is of a sort that in HSE06 is almost never as stable as charge +1, except in Ga-rich films with no In. In 1, the form relaxes to another structure in HSE06."}]}, {"quantity": "the mean over a film of the change from the perfect film in the number of the cell's O with an initial-state shift of over +0.8 eV at charge +1", "methods_and_checks": ["Plane-wave PAW DFT in VASP 6.6.1, with the potentials In_d, Ga_d_GW, Zn, O and H, at 450 eV, in a periodic amorphous cell of about 72 metal atoms, made self-consistent at the one k-point (¼, ¼, ¼). Each run begins with a rough one in PBEsol, which in a charged cell gives a BRMIX warning, as it starts from neutral atoms. Every run is a single point at a structure that r²SCAN relaxed in our DFT code, in a cell that a learned potential had quenched. A defect's structure is a minimum from a search about one site. It needn't be the lowest there, nor its charge the stable one. The cell has one defect for about 100 O, and a uniform background cancels any charge. Its O are matched to the perfect film's by the least movement, which also names any vacant site, and a distance from the defect is from the nearest of that site and its H. r²SCAN and LAK are meta-GGAs, and HSE06 is a screened hybrid. A shift is a core electron's binding energy, as XPS sees it, less its element's mean in the perfect cell. An initial-state shift has no hole, and is that of the depth of r²SCAN's 1s level, for the metals too. A shift with the hole comes from the cost in total energy of taking an electron from one atom's O 1s, In 3d, Ga 2p or Zn 2p shell and out of the cell, while the valence electrons relax, without spin, and the atoms and the other core electrons are held. That cost less the 1s level's depth is set against its mean over eight O, or two atoms of that metal, drawn at random from the perfect cell, and the difference is added to the initial-state shift. A defect's cell is aligned with the perfect one on the levels of the half of the atoms that lie furthest from the defect. The atoms described are any hydroxyl's O, the nearest metal to any H on metal and, where electrons are trapped, the nearby metal or pair of metals whose spheres gain most s electrons in r²SCAN. Beside an H, those must also match the metals that hold the electrons in our DFT code. If that leaves no O or no metal, the most changed one is added, which is that within 4 Å whose 1s level the defect moves most, up or down. In, Ga and Zn count as bonded to O within 2.65, 2.35 and 2.5 Å, and to H within 2.45, 2.2 and 2.25, and H to O within 1.3. An initial-state shift can have the wrong sign beside a defect: in our first 450 or so defects, r²SCAN's hole added 0.4 to 1.0 eV at a hydroxyl, and took 0.3 to 1.0 eV from a metal with trapped electrons, 0.2 ± 0.1 from a hydride's metal and 0.1 ± 0.2 from an O beside a vacancy. Beside a charged defect that was alone, with no free carriers, the shifts would be roughly 0.2 eV higher for each positive charge and lower for each negative one, which can be 100% of them, and that isn't added. The few drawn atoms leave the zero of the shifts with a hole unsure by about 0.04 eV, or 8% of a shift of 0.5 eV. In five defects' cells, a cutoff of 600 eV or four k-points moved r²SCAN's shifts by at most 0.01 eV, or 2% of their mean size. Between gases, such shifts were within about 5% of those of PySCF with all electrons, though each metal had only two or three gases. No larger cell was tried, and no second code has repeated a film. Against hydroxyls' measured O 1s shifts in eight crystalline hydroxides and oxyhydroxides, r²SCAN's were 14% (0.16 eV) off on average, mostly too small, which passes our bar of 25%. LAK's and HSE06's were 12% off. In amorphous InGaZnO₄, ZnGa₂O₄ and ZnAl₂O₄, seven separations of O 1s from a metal's line, less the same in that metal's own oxide, were 92% (0.23 eV) off in r²SCAN, which misses that bar, though the sources themselves scatter by 0.1 to 0.3 eV. The shifts of metal–metal bonds in GaSe and InSe had the right sign and were 33% too small, but are too few for a test. No shift at a vacancy or a hydride was checked. Sites with no such form, which can be most of them, give no value. Two sites that lead to one form count once, and a quantity is over those that have it in all its methods. The methods share their atoms, so they can agree on a difference that is only the sample's scatter."], "members": [{"member": "In:Ga:Zn = 0:1:0, cooled at 10 K/ps", "note": "Over 24 values, with a standard error of about 0.30. In 2, the form leaves a lasting rearrangement of the film.", "r²SCAN": 1.12}, {"member": "In:Ga:Zn = 0:5:1, cooled at 10 K/ps", "note": "Over 24 values, with a standard error of about 0.24. In 7, the form leaves a lasting rearrangement of the film.", "r²SCAN": 0.83}, {"member": "In:Ga:Zn = 0:2:1, cooled at 10 K/ps", "note": "Over 25 values, with a standard error of about 0.36. In 5, the form leaves a lasting rearrangement of the film. In 1, the form lies over another that a wider search found at its site.", "r²SCAN": 0.24}, {"member": "In:Ga:Zn = 0:1:1, cooled at 10 K/ps", "note": "Over 24 values, with a standard error of about 0.20. In 3, the form leaves a lasting rearrangement of the film.", "r²SCAN": 0.46}, {"member": "In:Ga:Zn = 0:1:2, cooled at 30 K/ps", "note": "Over 21 values, with a standard error of about 0.33. In 7, the form leaves a lasting rearrangement of the film. In 1, the form lies over another that a wider search found at its site.", "r²SCAN": 0.14}, {"member": "In:Ga:Zn = 0:1:5, cooled at 30 K/ps", "note": "Over 22 values, with a standard error of about 0.17. In 2, the form lies over another that a wider search found at its site. In 3, the form leaves a lasting rearrangement of the film.", "r²SCAN": 0.82}]}, {"quantity": "the mean over a film of the change from the perfect film in the number of the cell's O with an initial-state shift of over +0.8 eV at charge −1 (with two electrons trapped on metals)", "methods_and_checks": ["Plane-wave PAW DFT in VASP 6.6.1, with the potentials In_d, Ga_d_GW, Zn, O and H, at 450 eV, in a periodic amorphous cell of about 72 metal atoms, made self-consistent at the one k-point (¼, ¼, ¼). Each run begins with a rough one in PBEsol, which in a charged cell gives a BRMIX warning, as it starts from neutral atoms. Every run is a single point at a structure that r²SCAN relaxed in our DFT code, in a cell that a learned potential had quenched. A defect's structure is a minimum from a search about one site. It needn't be the lowest there, nor its charge the stable one. The cell has one defect for about 100 O, and a uniform background cancels any charge. Its O are matched to the perfect film's by the least movement, which also names any vacant site, and a distance from the defect is from the nearest of that site and its H. r²SCAN and LAK are meta-GGAs, and HSE06 is a screened hybrid. A shift is a core electron's binding energy, as XPS sees it, less its element's mean in the perfect cell. An initial-state shift has no hole, and is that of the depth of r²SCAN's 1s level, for the metals too. A shift with the hole comes from the cost in total energy of taking an electron from one atom's O 1s, In 3d, Ga 2p or Zn 2p shell and out of the cell, while the valence electrons relax, without spin, and the atoms and the other core electrons are held. That cost less the 1s level's depth is set against its mean over eight O, or two atoms of that metal, drawn at random from the perfect cell, and the difference is added to the initial-state shift. A defect's cell is aligned with the perfect one on the levels of the half of the atoms that lie furthest from the defect. The atoms described are any hydroxyl's O, the nearest metal to any H on metal and, where electrons are trapped, the nearby metal or pair of metals whose spheres gain most s electrons in r²SCAN. Beside an H, those must also match the metals that hold the electrons in our DFT code. If that leaves no O or no metal, the most changed one is added, which is that within 4 Å whose 1s level the defect moves most, up or down. In, Ga and Zn count as bonded to O within 2.65, 2.35 and 2.5 Å, and to H within 2.45, 2.2 and 2.25, and H to O within 1.3. An initial-state shift can have the wrong sign beside a defect: in our first 450 or so defects, r²SCAN's hole added 0.4 to 1.0 eV at a hydroxyl, and took 0.3 to 1.0 eV from a metal with trapped electrons, 0.2 ± 0.1 from a hydride's metal and 0.1 ± 0.2 from an O beside a vacancy. Beside a charged defect that was alone, with no free carriers, the shifts would be roughly 0.2 eV higher for each positive charge and lower for each negative one, which can be 100% of them, and that isn't added. The few drawn atoms leave the zero of the shifts with a hole unsure by about 0.04 eV, or 8% of a shift of 0.5 eV. In five defects' cells, a cutoff of 600 eV or four k-points moved r²SCAN's shifts by at most 0.01 eV, or 2% of their mean size. Between gases, such shifts were within about 5% of those of PySCF with all electrons, though each metal had only two or three gases. No larger cell was tried, and no second code has repeated a film. Against hydroxyls' measured O 1s shifts in eight crystalline hydroxides and oxyhydroxides, r²SCAN's were 14% (0.16 eV) off on average, mostly too small, which passes our bar of 25%. LAK's and HSE06's were 12% off. In amorphous InGaZnO₄, ZnGa₂O₄ and ZnAl₂O₄, seven separations of O 1s from a metal's line, less the same in that metal's own oxide, were 92% (0.23 eV) off in r²SCAN, which misses that bar, though the sources themselves scatter by 0.1 to 0.3 eV. The shifts of metal–metal bonds in GaSe and InSe had the right sign and were 33% too small, but are too few for a test. No shift at a vacancy or a hydride was checked. Sites with no such form, which can be most of them, give no value. Two sites that lead to one form count once, and a quantity is over those that have it in all its methods. The methods share their atoms, so they can agree on a difference that is only the sample's scatter."], "members": [{"member": "In:Ga:Zn = 0:1:0, cooled at 10 K/ps", "note": "Over 27 values, with a standard error of about 0.14. In 27, the form is of a sort that in HSE06 is almost never as stable as charge +1, except in Ga-rich films with no In. In 4, the form leaves a lasting rearrangement of the film. In 7, the form lies over another that a wider search found at its site. In 1, the form relaxes to another structure in HSE06.", "r²SCAN": -0.44}, {"member": "In:Ga:Zn = 0:5:1, cooled at 10 K/ps", "note": "Over 27 values, with a standard error of about 0.25. In 27, the form is of a sort that in HSE06 is almost never as stable as charge +1, except in Ga-rich films with no In. In 9, the form lies over another that a wider search found at its site. In 2, the form leaves a lasting rearrangement of the film.", "r²SCAN": -0.41}, {"member": "In:Ga:Zn = 0:2:1, cooled at 10 K/ps", "note": "Over 26 values, with a standard error of about 0.25. In 26, the form is of a sort that in HSE06 is almost never as stable as charge +1, except in Ga-rich films with no In. In 9, the form lies over another that a wider search found at its site. In 5, the form leaves a lasting rearrangement of the film. In 1, the form is shallow in r²SCAN, and may ionise in a larger cell.", "r²SCAN": -0.88}, {"member": "In:Ga:Zn = 0:1:1, cooled at 10 K/ps", "note": "Over 27 values, with a standard error of about 0.17. In 27, the form is of a sort that in HSE06 is almost never as stable as charge +1, except in Ga-rich films with no In. In 8, the form lies over another that a wider search found at its site. In 3, the form is shallow in r²SCAN, and may ionise in a larger cell. In 3, the form leaves a lasting rearrangement of the film. In 1, the form relaxes to another structure in HSE06.", "r²SCAN": -0.74}, {"member": "In:Ga:Zn = 0:1:2, cooled at 30 K/ps", "note": "Over 23 values, with a standard error of about 0.17. In 12, the form lies over another that a wider search found at its site. In 23, the form is of a sort that in HSE06 is almost never as stable as charge +1, except in Ga-rich films with no In. In 6, the form is shallow in r²SCAN, and may ionise in a larger cell. In 3, the form leaves a lasting rearrangement of the film.", "r²SCAN": -0.65}, {"member": "In:Ga:Zn = 0:1:5, cooled at 30 K/ps", "note": "Over 25 values, with a standard error of about 0.18. In 12, the form is shallow in r²SCAN, and may ionise in a larger cell. In 12, the form lies over another that a wider search found at its site. In 25, the form is of a sort that in HSE06 is almost never as stable as charge +1, except in Ga-rich films with no In. In 1, the form relaxes to another structure in HSE06.", "r²SCAN": -0.24}]}, {"quantity": "the mean over a film of the Zn 2p shift of the nearest metal to an H on metal at charge −1 (with two electrons trapped on metals), with the hole, in eV", "methods_and_checks": ["Plane-wave PAW DFT in VASP 6.6.1, with the potentials In_d, Ga_d_GW, Zn, O and H, at 450 eV, in a periodic amorphous cell of about 72 metal atoms, made self-consistent at the one k-point (¼, ¼, ¼). Each run begins with a rough one in PBEsol, which in a charged cell gives a BRMIX warning, as it starts from neutral atoms. Every run is a single point at a structure that r²SCAN relaxed in our DFT code, in a cell that a learned potential had quenched. A defect's structure is a minimum from a search about one site. It needn't be the lowest there, nor its charge the stable one. The cell has one defect for about 100 O, and a uniform background cancels any charge. Its O are matched to the perfect film's by the least movement, which also names any vacant site, and a distance from the defect is from the nearest of that site and its H. r²SCAN and LAK are meta-GGAs, and HSE06 is a screened hybrid. A shift is a core electron's binding energy, as XPS sees it, less its element's mean in the perfect cell. An initial-state shift has no hole, and is that of the depth of r²SCAN's 1s level, for the metals too. A shift with the hole comes from the cost in total energy of taking an electron from one atom's O 1s, In 3d, Ga 2p or Zn 2p shell and out of the cell, while the valence electrons relax, without spin, and the atoms and the other core electrons are held. That cost less the 1s level's depth is set against its mean over eight O, or two atoms of that metal, drawn at random from the perfect cell, and the difference is added to the initial-state shift. A defect's cell is aligned with the perfect one on the levels of the half of the atoms that lie furthest from the defect. The atoms described are any hydroxyl's O, the nearest metal to any H on metal and, where electrons are trapped, the nearby metal or pair of metals whose spheres gain most s electrons in r²SCAN. Beside an H, those must also match the metals that hold the electrons in our DFT code. If that leaves no O or no metal, the most changed one is added, which is that within 4 Å whose 1s level the defect moves most, up or down. In, Ga and Zn count as bonded to O within 2.65, 2.35 and 2.5 Å, and to H within 2.45, 2.2 and 2.25, and H to O within 1.3. An initial-state shift can have the wrong sign beside a defect: in our first 450 or so defects, r²SCAN's hole added 0.4 to 1.0 eV at a hydroxyl, and took 0.3 to 1.0 eV from a metal with trapped electrons, 0.2 ± 0.1 from a hydride's metal and 0.1 ± 0.2 from an O beside a vacancy. Beside a charged defect that was alone, with no free carriers, the shifts would be roughly 0.2 eV higher for each positive charge and lower for each negative one, which can be 100% of them, and that isn't added. The few drawn atoms leave the zero of the shifts with a hole unsure by about 0.04 eV, or 8% of a shift of 0.5 eV. In five defects' cells, a cutoff of 600 eV or four k-points moved r²SCAN's shifts by at most 0.01 eV, or 2% of their mean size. Between gases, such shifts were within about 5% of those of PySCF with all electrons, though each metal had only two or three gases. No larger cell was tried, and no second code has repeated a film. Against hydroxyls' measured O 1s shifts in eight crystalline hydroxides and oxyhydroxides, r²SCAN's were 14% (0.16 eV) off on average, mostly too small, which passes our bar of 25%. LAK's and HSE06's were 12% off. In amorphous InGaZnO₄, ZnGa₂O₄ and ZnAl₂O₄, seven separations of O 1s from a metal's line, less the same in that metal's own oxide, were 92% (0.23 eV) off in r²SCAN, which misses that bar, though the sources themselves scatter by 0.1 to 0.3 eV. The shifts of metal–metal bonds in GaSe and InSe had the right sign and were 33% too small, but are too few for a test. No shift at a vacancy or a hydride was checked. Sites with no such form, which can be most of them, give no value. Two sites that lead to one form count once, and a quantity is over those that have it in all its methods. The methods share their atoms, so they can agree on a difference that is only the sample's scatter."], "members": [{"member": "In:Ga:Zn = 0:5:1, cooled at 10 K/ps", "note": "Over 4 values, with a standard error of about 0.11. In 2, the form lies over another that a wider search found at its site. In 4, the form is of a sort that in HSE06 is almost never as stable as charge +1, except in Ga-rich films with no In.", "r²SCAN": 0.09, "LAK": 0.08, "HSE06": 0.08}, {"member": "In:Ga:Zn = 0:1:1, cooled at 10 K/ps", "note": "Over 11 values, with a standard error of about 0.10. In 11, the form is of a sort that in HSE06 is almost never as stable as charge +1, except in Ga-rich films with no In. In 4, the form lies over another that a wider search found at its site. In 1, the form leaves a lasting rearrangement of the film. In 1, the form is shallow in r²SCAN, and may ionise in a larger cell. In 1, the form relaxes to another structure in HSE06.", "r²SCAN": -0.01, "LAK": -0.04, "HSE06": -0.05}, {"member": "In:Ga:Zn = 0:1:2, cooled at 30 K/ps", "note": "Over 13 values, with a standard error of about 0.05. In 4, the form is shallow in r²SCAN, and may ionise in a larger cell. In 13, the form is of a sort that in HSE06 is almost never as stable as charge +1, except in Ga-rich films with no In. In 7, the form lies over another that a wider search found at its site. In 2, the form leaves a lasting rearrangement of the film.", "r²SCAN": -0.03, "LAK": -0.06, "HSE06": -0.08}, {"member": "In:Ga:Zn = 0:1:5, cooled at 30 K/ps", "note": "Over 19 values, with a standard error of about 0.07. In 9, the form is shallow in r²SCAN, and may ionise in a larger cell. In 9, the form lies over another that a wider search found at its site. In 19, the form is of a sort that in HSE06 is almost never as stable as charge +1, except in Ga-rich films with no In. In 1, the form relaxes to another structure in HSE06.", "r²SCAN": 0.09, "LAK": 0.07, "HSE06": 0.05}], "agreement": {"margin": 0.15, "all methods": {"on_each_member's_sign": {"agree": 0, "disagree": 0, "too_close_to_tell": 4}, "on_each_pair's_order": {"agree": 0, "disagree": 0, "too_close_to_tell": 6}}, "LAK against r²SCAN": {"on_each_member's_sign": {"agree": 0, "disagree": 0, "too_close_to_tell": 4}, "on_each_pair's_order": {"agree": 0, "disagree": 0, "too_close_to_tell": 6}, "mean_difference": -0.0225, "mean_absolute_difference_as_percent_of_the_mean_size": null, "mean_absolute_difference_in_changes_between_members_as_percent_of_their_mean_size": null}, "HSE06 against r²SCAN": {"on_each_member's_sign": {"agree": 0, "disagree": 0, "too_close_to_tell": 4}, "on_each_pair's_order": {"agree": 0, "disagree": 0, "too_close_to_tell": 6}, "mean_difference": -0.035, "mean_absolute_difference_as_percent_of_the_mean_size": null, "mean_absolute_difference_in_changes_between_members_as_percent_of_their_mean_size": null}}}, {"quantity": "the mean over a film of the Zn 2p shift of a metal with a share of the trapped electrons at charge −1 (with two electrons trapped on metals), with the hole, in eV", "methods_and_checks": ["Plane-wave PAW DFT in VASP 6.6.1, with the potentials In_d, Ga_d_GW, Zn, O and H, at 450 eV, in a periodic amorphous cell of about 72 metal atoms, made self-consistent at the one k-point (¼, ¼, ¼). Each run begins with a rough one in PBEsol, which in a charged cell gives a BRMIX warning, as it starts from neutral atoms. Every run is a single point at a structure that r²SCAN relaxed in our DFT code, in a cell that a learned potential had quenched. A defect's structure is a minimum from a search about one site. It needn't be the lowest there, nor its charge the stable one. The cell has one defect for about 100 O, and a uniform background cancels any charge. Its O are matched to the perfect film's by the least movement, which also names any vacant site, and a distance from the defect is from the nearest of that site and its H. r²SCAN and LAK are meta-GGAs, and HSE06 is a screened hybrid. A shift is a core electron's binding energy, as XPS sees it, less its element's mean in the perfect cell. An initial-state shift has no hole, and is that of the depth of r²SCAN's 1s level, for the metals too. A shift with the hole comes from the cost in total energy of taking an electron from one atom's O 1s, In 3d, Ga 2p or Zn 2p shell and out of the cell, while the valence electrons relax, without spin, and the atoms and the other core electrons are held. That cost less the 1s level's depth is set against its mean over eight O, or two atoms of that metal, drawn at random from the perfect cell, and the difference is added to the initial-state shift. A defect's cell is aligned with the perfect one on the levels of the half of the atoms that lie furthest from the defect. The atoms described are any hydroxyl's O, the nearest metal to any H on metal and, where electrons are trapped, the nearby metal or pair of metals whose spheres gain most s electrons in r²SCAN. Beside an H, those must also match the metals that hold the electrons in our DFT code. If that leaves no O or no metal, the most changed one is added, which is that within 4 Å whose 1s level the defect moves most, up or down. In, Ga and Zn count as bonded to O within 2.65, 2.35 and 2.5 Å, and to H within 2.45, 2.2 and 2.25, and H to O within 1.3. An initial-state shift can have the wrong sign beside a defect: in our first 450 or so defects, r²SCAN's hole added 0.4 to 1.0 eV at a hydroxyl, and took 0.3 to 1.0 eV from a metal with trapped electrons, 0.2 ± 0.1 from a hydride's metal and 0.1 ± 0.2 from an O beside a vacancy. Beside a charged defect that was alone, with no free carriers, the shifts would be roughly 0.2 eV higher for each positive charge and lower for each negative one, which can be 100% of them, and that isn't added. The few drawn atoms leave the zero of the shifts with a hole unsure by about 0.04 eV, or 8% of a shift of 0.5 eV. In five defects' cells, a cutoff of 600 eV or four k-points moved r²SCAN's shifts by at most 0.01 eV, or 2% of their mean size. Between gases, such shifts were within about 5% of those of PySCF with all electrons, though each metal had only two or three gases. No larger cell was tried, and no second code has repeated a film. Against hydroxyls' measured O 1s shifts in eight crystalline hydroxides and oxyhydroxides, r²SCAN's were 14% (0.16 eV) off on average, mostly too small, which passes our bar of 25%. LAK's and HSE06's were 12% off. In amorphous InGaZnO₄, ZnGa₂O₄ and ZnAl₂O₄, seven separations of O 1s from a metal's line, less the same in that metal's own oxide, were 92% (0.23 eV) off in r²SCAN, which misses that bar, though the sources themselves scatter by 0.1 to 0.3 eV. The shifts of metal–metal bonds in GaSe and InSe had the right sign and were 33% too small, but are too few for a test. No shift at a vacancy or a hydride was checked. Sites with no such form, which can be most of them, give no value. Two sites that lead to one form count once, and a quantity is over those that have it in all its methods. The methods share their atoms, so they can agree on a difference that is only the sample's scatter."], "members": [{"member": "In:Ga:Zn = 0:2:1, cooled at 10 K/ps", "note": "Over 11 values, with a standard error of about 0.10. In 5, the form lies over another that a wider search found at its site. In 11, the form is of a sort that in HSE06 is almost never as stable as charge +1, except in Ga-rich films with no In. In 3, the form leaves a lasting rearrangement of the film. In 1, the form is shallow in r²SCAN, and may ionise in a larger cell.", "r²SCAN": -0.1, "LAK": -0.12, "HSE06": -0.16}, {"member": "In:Ga:Zn = 0:1:1, cooled at 10 K/ps", "note": "Over 23 values, with a standard error of about 0.07. In 23, the form is of a sort that in HSE06 is almost never as stable as charge +1, except in Ga-rich films with no In. In 9, the form lies over another that a wider search found at its site. In 6, the form is shallow in r²SCAN, and may ionise in a larger cell. In 2, the form leaves a lasting rearrangement of the film. In 2, the form relaxes to another structure in HSE06.", "r²SCAN": -0.09, "LAK": -0.12, "HSE06": -0.16}, {"member": "In:Ga:Zn = 0:1:2, cooled at 30 K/ps", "note": "Over 25 values, with a standard error of about 0.07. In 16, the form lies over another that a wider search found at its site. In 25, the form is of a sort that in HSE06 is almost never as stable as charge +1, except in Ga-rich films with no In. In 2, the form leaves a lasting rearrangement of the film. In 6, the form is shallow in r²SCAN, and may ionise in a larger cell.", "r²SCAN": -0.09, "HSE06": -0.16}, {"member": "In:Ga:Zn = 0:1:5, cooled at 30 K/ps", "note": "Over 31 values, with a standard error of about 0.06. In 15, the form is shallow in r²SCAN, and may ionise in a larger cell. In 16, the form lies over another that a wider search found at its site. In 31, the form is of a sort that in HSE06 is almost never as stable as charge +1, except in Ga-rich films with no In. In 1, the form relaxes to another structure in HSE06.", "r²SCAN": -0.05, "LAK": -0.09, "HSE06": -0.14}]}, {"quantity": "the mean over a film of the Zn 2p shift of the nearest metal to an H on metal at charge +1, with the hole, in eV", "methods_and_checks": ["Plane-wave PAW DFT in VASP 6.6.1, with the potentials In_d, Ga_d_GW, Zn, O and H, at 450 eV, in a periodic amorphous cell of about 72 metal atoms, made self-consistent at the one k-point (¼, ¼, ¼). Each run begins with a rough one in PBEsol, which in a charged cell gives a BRMIX warning, as it starts from neutral atoms. Every run is a single point at a structure that r²SCAN relaxed in our DFT code, in a cell that a learned potential had quenched. A defect's structure is a minimum from a search about one site. It needn't be the lowest there, nor its charge the stable one. The cell has one defect for about 100 O, and a uniform background cancels any charge. Its O are matched to the perfect film's by the least movement, which also names any vacant site, and a distance from the defect is from the nearest of that site and its H. r²SCAN and LAK are meta-GGAs, and HSE06 is a screened hybrid. A shift is a core electron's binding energy, as XPS sees it, less its element's mean in the perfect cell. An initial-state shift has no hole, and is that of the depth of r²SCAN's 1s level, for the metals too. A shift with the hole comes from the cost in total energy of taking an electron from one atom's O 1s, In 3d, Ga 2p or Zn 2p shell and out of the cell, while the valence electrons relax, without spin, and the atoms and the other core electrons are held. That cost less the 1s level's depth is set against its mean over eight O, or two atoms of that metal, drawn at random from the perfect cell, and the difference is added to the initial-state shift. A defect's cell is aligned with the perfect one on the levels of the half of the atoms that lie furthest from the defect. The atoms described are any hydroxyl's O, the nearest metal to any H on metal and, where electrons are trapped, the nearby metal or pair of metals whose spheres gain most s electrons in r²SCAN. Beside an H, those must also match the metals that hold the electrons in our DFT code. If that leaves no O or no metal, the most changed one is added, which is that within 4 Å whose 1s level the defect moves most, up or down. In, Ga and Zn count as bonded to O within 2.65, 2.35 and 2.5 Å, and to H within 2.45, 2.2 and 2.25, and H to O within 1.3. An initial-state shift can have the wrong sign beside a defect: in our first 450 or so defects, r²SCAN's hole added 0.4 to 1.0 eV at a hydroxyl, and took 0.3 to 1.0 eV from a metal with trapped electrons, 0.2 ± 0.1 from a hydride's metal and 0.1 ± 0.2 from an O beside a vacancy. Beside a charged defect that was alone, with no free carriers, the shifts would be roughly 0.2 eV higher for each positive charge and lower for each negative one, which can be 100% of them, and that isn't added. The few drawn atoms leave the zero of the shifts with a hole unsure by about 0.04 eV, or 8% of a shift of 0.5 eV. In five defects' cells, a cutoff of 600 eV or four k-points moved r²SCAN's shifts by at most 0.01 eV, or 2% of their mean size. Between gases, such shifts were within about 5% of those of PySCF with all electrons, though each metal had only two or three gases. No larger cell was tried, and no second code has repeated a film. Against hydroxyls' measured O 1s shifts in eight crystalline hydroxides and oxyhydroxides, r²SCAN's were 14% (0.16 eV) off on average, mostly too small, which passes our bar of 25%. LAK's and HSE06's were 12% off. In amorphous InGaZnO₄, ZnGa₂O₄ and ZnAl₂O₄, seven separations of O 1s from a metal's line, less the same in that metal's own oxide, were 92% (0.23 eV) off in r²SCAN, which misses that bar, though the sources themselves scatter by 0.1 to 0.3 eV. The shifts of metal–metal bonds in GaSe and InSe had the right sign and were 33% too small, but are too few for a test. No shift at a vacancy or a hydride was checked. Sites with no such form, which can be most of them, give no value. Two sites that lead to one form count once, and a quantity is over those that have it in all its methods. The methods share their atoms, so they can agree on a difference that is only the sample's scatter."], "members": [{"member": "In:Ga:Zn = 0:1:1, cooled at 10 K/ps", "note": "Over 10 values, with a standard error of about 0.08. In 3, the form leaves a lasting rearrangement of the film.", "r²SCAN": 0.32, "LAK": 0.3, "HSE06": 0.32}, {"member": "In:Ga:Zn = 0:1:2, cooled at 30 K/ps", "note": "Over 5 values, with a standard error of about 0.09. In 2, the form leaves a lasting rearrangement of the film. In 1, the form lies over another that a wider search found at its site.", "r²SCAN": 0.27, "LAK": 0.25, "HSE06": 0.27}, {"member": "In:Ga:Zn = 0:1:5, cooled at 30 K/ps", "note": "Over 12 values, with a standard error of about 0.08. In 2, the form lies over another that a wider search found at its site. In 1, the form leaves a lasting rearrangement of the film.", "r²SCAN": 0.34, "LAK": 0.31, "HSE06": 0.34}], "agreement": {"margin": 0.13, "all methods": {"on_each_member's_sign": {"agree": 3, "disagree": 0}, "on_each_pair's_order": {"agree": 0, "disagree": 0, "too_close_to_tell": 3}}, "LAK against r²SCAN": {"on_each_member's_sign": {"agree": 3, "disagree": 0}, "on_each_pair's_order": {"agree": 0, "disagree": 0, "too_close_to_tell": 3}, "mean_difference": -0.0233, "mean_absolute_difference_as_percent_of_the_mean_size": 7.5, "mean_absolute_difference_in_changes_between_members_as_percent_of_their_mean_size": null}, "HSE06 against r²SCAN": {"on_each_member's_sign": {"agree": 3, "disagree": 0}, "on_each_pair's_order": {"agree": 0, "disagree": 0, "too_close_to_tell": 3}, "mean_difference": 0.0, "mean_absolute_difference_as_percent_of_the_mean_size": 0.0, "mean_absolute_difference_in_changes_between_members_as_percent_of_their_mean_size": null}}}]}